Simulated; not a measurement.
{"formula": "SrSO4", "space_group": "Pnma", "property": "Seebeck coefficient against doping and temperature", "of": {"carriers": "holes"}, "method": {"name": "Boltzmann equation at a constant relaxation time, on HSE06's bands with spin–orbit coupling, as our own script fitted them to its levels and r²SCAN's", "program": "The DFT code and BoltzTraP2 26.3.1", "known_error": "In our only tests with gaps over 1 eV in r²SCAN, on three oxides and TiCoSb, whose gaps reach 2.2 eV, it fell short of all 14 measured coefficients, typically by a third. Our checks add no k-points between the lines that a note describes, so a value can occasionally be off by several times what they show, above all where many bands cross near an edge, as in a supercell."}, "notes": ["Each mass is that of one parabolic band with as many holes and the same conductivity or Seebeck coefficient.", "The values without an axis are for grains of all orientations side by side.", "While one sign of carrier conducts, the coefficient depends on how the relaxation time changes with energy, and not on its length. The second set of values has scattering in proportion to the density of states, which in doped crystals missed measurements by more, nearly always falling short, and sometimes had the wrong sign.", "Doping only moves the Fermi level in the static crystal's bands, which is crude at 10²¹ per cm³. Phonon drag and polarons are left out, and whether the crystal can be so doped or so heated isn't calculated.", "The remaining notes are on the crystal's structure and ground state.", "The gap in r²SCAN is typically 20 to 30% too narrow, by our tests."], "caution": "Some of these results are doubtful; see the notes after them.", "structure": {"cell": {"a": 8.361, "b": 5.353, "c": 6.883}, "sites": [["Sr", "4c", 0.1838, 0.25, 0.1572], ["S", "4c", 0.0629, 0.25, 0.6842], ["O", "4c", 0.1952, 0.25, 0.542], ["O", "4c", 0.4057, 0.25, 0.9095], ["O", "8d", 0.0781, 0.0249, 0.8104]], "relaxed_in": "r²SCAN", "starting_structure": "a measured one from the Crystallography Open Database"}, "values": {"net_doping_per_cm3": [1e+18, 1e+19, 1e+20, 1e+21], "seebeck_coefficient_microvolt_per_K": {"300 K": [719, 521, 323, 136], "600 K": [805, 607, 409, 216], "900 K": [858, 660, 461, 266]}, "seebeck_coefficient_with_scattering_by_density_of_states_microvolt_per_K": {"300 K": [676, 477, 280, 87], "600 K": [753, 555, 357, 162], "900 K": [808, 610, 412, 216]}, "seebeck_coefficient_by_axis_microvolt_per_K": {"a": {"300 K": [752, 554, 357, 175], "600 K": [849, 651, 453, 259], "900 K": [891, 693, 494, 297]}, "b": {"300 K": [727, 528, 331, 140], "600 K": [799, 601, 403, 207], "900 K": [845, 647, 449, 252]}, "c": {"300 K": [694, 496, 298, 113], "600 K": [803, 605, 407, 220], "900 K": [871, 672, 475, 282]}}, "conductivity_over_relaxation_time_1e18_per_ohm_m_s": {"300 K": [0.0075, 0.075, 0.74, 6.2], "600 K": [0.0044, 0.044, 0.43, 3.9], "900 K": [0.003, 0.03, 0.29, 2.8]}, "conductivity_over_relaxation_time_by_axis_1e18_per_ohm_m_s": {"a": {"300 K": [0.0017, 0.017, 0.17, 1.6], "600 K": [0.0014, 0.014, 0.14, 1.3], "900 K": [0.0011, 0.011, 0.11, 1.1]}, "b": {"300 K": [0.014, 0.14, 1.4, 12], "600 K": [0.0084, 0.084, 0.83, 7.5], "900 K": [0.0054, 0.054, 0.54, 5.0]}, "c": {"300 K": [0.0066, 0.066, 0.64, 4.7], "600 K": [0.0034, 0.034, 0.33, 2.9], "900 K": [0.0024, 0.024, 0.23, 2.2]}}, "fermi_level_below_the_valence_band_top_eV": {"300 K": [-0.16, -0.1, -0.04, 0.03], "600 K": [-0.39, -0.27, -0.15, -0.02], "900 K": [-0.64, -0.46, -0.28, -0.09]}, "conductivity_mass_in_electron_masses": {"300 K": [3.7, 3.8, 3.8, 4.5], "600 K": [6.5, 6.5, 6.5, 7.2], "900 K": [9.5, 9.5, 9.6, 10]}, "seebeck_mass_in_electron_masses": {"300 K": [5.7, 5.7, 5.7, 5.3], "600 K": [5.6, 5.6, 5.6, 5.5], "900 K": [5.6, 5.6, 5.6, 5.6]}, "highest_power_factor_over_relaxation_time_1e10_W_per_m_K2_s": {"300 K": 12, "600 K": 18, "900 K": 19}, "doping_at_that_power_factor_per_cm3": {"300 K": 6e+20, "600 K": 1e+21, "900 K": 1e+21}, "seebeck_coefficient_at_that_power_factor_microvolt_per_K": {"300 K": 177, "600 K": 216, "900 K": 266}, "gap_of_these_bands_eV": 8.09}, "ground_state": {"method": "r²SCAN", "program": "dft", "energy_above_hull_meV_per_atom": 0, "magnetic_order": "none"}, "notes_on_the_results": {"notes": ["The bands are r²SCAN's, corrected by a fit to HSE06's own levels at 36 k-points. Near the edges the fit misses a point that is left out of it by about 1 meV, on average.", "The bands have a gap of 8.09 eV, against a gap of 6.99 eV in r²SCAN with spin–orbit coupling.", "Within 0.3 eV of their top, the valence bands have maxima at a point near k = (0, 0, 0.32) (2 valleys), at the zone-boundary point k = (0.5, 0, 0.5) (one valley, 0.02 eV lower), at the zone-boundary point k = (0, 0.5, 0.5) (one valley, shared by 2 bands, 0.11 eV lower), at a point near k = (0.31, 0, 0.1) (2 valleys, 0.11 eV lower) and further off at other points. Here k is in the reciprocal axes of the conventional cell. Valleys with a barrier of under 15 meV between them count as one. Where two bands cross, the interpolation can make the crossing look like a valley.", "The sums count the calculated bands' states within 1.2 eV of the band edges, with BoltzTraP2's limit on the Fermi function's argument (fd._FD_XMAX) set to 60. For the second set, our script finds the mean squared velocity at each energy in bins of 0.005 meV, on up to eight randomly shifted k-meshes.", "BoltzTraP2 interpolated the bands from 281 k-points that symmetry leaves distinct, and misses further points near the edges by about 2 meV. The crystal's lattice planes lie up to 8.4 Å apart, so each k-point near a band edge was put on a line of 12 across the zone, at right angles to those planes. As a check, the sums were repeated with lines of half as many, and with a Fourier series that is smoother from one line to the next, each time with other random shifts. That changes the given tables of Seebeck coefficients and conductivities by 4% or less, with a coefficient's size taken as at least 86 μV/K and at most 500.", "The highest power factor is sought among the dopings of 10¹⁷ to 10²¹ per cm³ that give the coefficient the carriers' own sign, and leave the Fermi level within 0.5 eV of the gap. At 600 and 900 K it is still rising at one of those limits."]}, "run_times": {"this_property": ["r²SCAN+SOC single point with band energies, 7 runs (24 atoms, 36 k-points): from 20 s (bands at 6 k-points) to 1.9 min (bands at 62 k-points) on 16 vCPUs, summing to 6.0 min.", "Gaussian-process model of a hybrid's correction to the bands, 3 runs: 2 to 4 s each on 4 vCPUs (AMD EPYC), summing to 8 s.", "HSE06+SOC single point with band energies, 2 runs (24 atoms, 12 k-points, light settings): 3.6 min (bands at 12 k-points) and 4.5 min (bands at 18 k-points) on 16 vCPUs (AMD EPYC).", "BoltzTraP2, band interpolation and Boltzmann transport, 3 runs (24 atoms, 15 bands): from 30 s (281 irreducible k-points) to 35 s (194 irreducible k-points) on 4 vCPUs (AMD EPYC), summing to 97 s.", "BoltzTraP2, band interpolation and search for valleys (24 atoms, 15 bands, 101 irreducible k-points): 2 s on 4 vCPUs (AMD EPYC).", "Together these used 3.9 vCPU-hours."]}}